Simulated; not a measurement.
{"material": "amorphous SiO₂/largely crystalline HfO₂ with an oxide layer of Ca, at 3.6×10¹⁴ cations/cm²", "family": "thinner and thicker dipole layers between amorphous silica and largely crystalline hafnia", "design": {"dopant": "Ca", "codopant": null, "share": 50, "cations": 4}, "added_cations_1e14_per_cm2": {"Ca": 3.63}, "method": "Learned potentials made this structure. NEP89 quenched the two films, and PET-MAD relaxed them, and then, with every mass set to 25 u, melted the middle of the stack at 5000 K, held it at 3200 K for 4.5 ps, cooled it to 1400 K in 9 ps and then to 100 K, and relaxed it. r²SCAN at 500 eV (PAW, Γ point, dipole correction) then relaxed it for up to 12 steps, towards 0.12 eV/Å. Atoms tagged 0 stayed where the potentials put them, and those tagged 2 moved as one body. The undoped stacks' and crystalline oxides' values were calculated beforehand in the DFT code, with the same PAW files. A threshold shift is the vacuum step of a blank, which is the same stack with a layer of HfO₂, less this stack's. The blank's layer has as many cations as this one. What HSE06 adds to the blank is taken from a blank with eight. No cell was tested for whether bonds still join the silica to the hafnia.", "check_against_measurements": "At this dose the method failed its check. With La, Al and Y, mean shifts from the blank were 0.165 V off, where predicting no shift gives 0.166, though the three came out in the measured order. From the stack with no layer, which wasn't the check's zero, they were 0.05 V off. The measured values were interpolated or scaled from other doses, and the other elements and quantities are unchecked at this one. No measured shift was compared for Ca.", "limits": "There is no silicon channel, gate metal or fixed charge, and the layer was put at the interface by hand. The potentials have no explicit long-range electrostatics. PET-MAD's energies favour large dipoles more than r²SCAN's do, so it probably exaggerates differences between layers. The slab's free faces can set its gap. The melt's height is fixed by an assumed volume for each oxide, which the added thickness mostly repeats.", "note": "This is one small glass. Its step scatters from glass to glass by 0.6 to 1.2 V, depending on the layer, so only the mean of many is a prediction. A state's shares are as the DFT code divides it among the atoms, and another division would give other shares.", "zero_of_the_shifts": "The blank only adds HfO₂ to HfO₂, which should shift nothing, yet its vacuum step lies 0.21 ± 0.05 V from that of the stack with no layer, for an unknown cause. So the zero of these shifts is unsure by about that much, and those from the blank were mostly more negative than the measured ones.", "threshold_shift_of_all_cells_V": {"mean": -0.455, "standard_error": 0.08, "cells": 128, "mean_from_the_stack_with_no_layer": -0.241}, "r2SCAN": {"vacuum_step_hafnia_less_silica_eV": -1.347, "slab_gap_eV": 4.082, "highest_filled_state_shares": {"O": 0.96, "Si": 0.0, "Hf": 0.04, "Ca": 0.0}, "lowest_empty_state_shares": {"O": 0.42, "Si": 0.0, "Hf": 0.58, "Ca": 0.0}, "threshold_shift_V": -0.313, "largest_force_left_eV_per_angstrom": 0.098, "dopants": {"Ca": {"effective_coordination_number": 4.21, "oxygen_bond_angstrom": 2.292, "share_of_its_oxygens_on_Si": 0.33, "share_of_its_oxygens_on_Hf": 0.83}}, "Si_O_Si_bridges": 43, "oxygens_on_one_Si": 10, "O_O_bonds": 0}, "structure_from_the_learned_potentials": {"cell_angstrom": [10.5, 10.5, 28.0], "elements": "O Si O O O O Si O O O Si O O O Si O O Si O Si O Si O O O Si O Si Si O Si Si O O O O Si O O O O O Si O O O O O Si Si Si Si O O O O O O O O Si O O Si Si Si O O Si O Si O O Hf O Hf Hf Hf Hf O Hf O Hf Hf O O Hf O Hf O Hf O Hf O O Hf O O O Hf O Hf O O O O O O O O O O Hf O O O O O O O O O O O Hf Hf Hf O Hf O O Hf O O O O Hf O Hf O Hf O O O Ca O O Ca Ca O Ca O", "tags": "01010000100110100100010101110100001000111101111011010101101111101001001111221122122112121211222211111221222112212122211112221221111212111222212111111111", "positions_angstrom": [[2.121, 7.28, 5.424], [6.367, 8.599, 10.148], [10.264, 1.556, 8.159], [2.313, 1.565, 14.47], [2.691, 8.242, 7.913], [8.355, 8.876, 6.978], [4.831, 10.38, 6.307], [0.05, 10.174, 6.198], [8.281, 2.581, 11.712], [6.27, 8.581, 8.546], [0.687, 0.964, 6.935], [0.091, 6.18, 13.424], [1.467, 2.735, 10.103], [10.127, 7.461, 5.795], [9.925, 7.597, 13.994], [0.096, 8.623, 8.21], [5.405, 4.219, 6.573], [5.364, 4.479, 10.03], [1.073, 3.748, 7.763], [0.381, 2.865, 8.918], [3.674, 9.359, 5.729], [8.208, 3.688, 10.541], [3.021, 3.514, 5.9], [7.069, 1.552, 13.856], [0.8, 4.905, 5.44], [2.881, 2.889, 13.782], [5.598, 5.156, 11.485], [5.882, 0.432, 13.773], [0.868, 6.426, 6.007], [3.849, 3.931, 10.172], [1.425, 3.586, 6.188], [3.498, 0.993, 8.53], [4.831, 1.484, 5.833], [4.603, 10.494, 7.9], [7.517, 9.538, 10.903], [6.742, 6.724, 6.816], [9.913, 8.779, 6.748], [4.023, 2.496, 8.132], [3.471, 0.691, 10.118], [1.804, 4.91, 11.674], [4.89, 0.394, 15.029], [6.723, 3.548, 9.808], [6.857, 8.356, 7.06], [2.57, 6.24, 13.999], [8.756, 7.275, 15.007], [9.506, 3.525, 9.569], [6.878, 7.153, 10.568], [1.055, 6.288, 7.626], [1.482, 5.367, 13.199], [6.95, 6.035, 11.727], [1.317, 7.613, 8.516], [8.123, 9.495, 12.407], [0.813, 2.128, 5.785], [2.962, 5.038, 16.683], [2.126, 0.716, 7.677], [5.031, 0.528, 12.389], [2.968, 2.625, 12.202], [6.137, 9.443, 6.064], [9.033, 0.315, 12.603], [1.377, 7.515, 10.091], [4.018, 10.239, 11.356], [8.238, 5.126, 11.297], [4.133, 3.743, 14.315], [5.452, 5.758, 7.187], [8.515, 1.805, 13.093], [3.242, 7.932, 6.395], [4.287, 6.706, 6.58], [4.932, 9.05, 10.72], [4.372, 2.923, 6.589], [5.309, 5.519, 8.793], [2.527, 3.596, 11.0], [6.632, 8.961, 16.409], [4.32, 4.857, 19.01], [5.946, 5.657, 18.082], [2.583, 3.368, 20.555], [4.334, 4.782, 21.041], [4.142, 5.555, 15.189], [9.492, 3.946, 18.342], [4.333, 10.03, 21.055], [6.088, 5.894, 20.761], [6.671, 7.567, 14.966], [9.582, 3.364, 20.559], [0.833, 4.78, 21.041], [2.872, 8.416, 18.487], [10.364, 3.729, 16.545], [2.583, 0.642, 20.759], [0.721, 9.409, 16.748], [4.332, 8.656, 22.526], [4.019, 0.863, 16.995], [7.83, 3.407, 22.514], [6.084, 9.024, 18.309], [7.598, 4.615, 18.971], [9.584, 2.114, 22.143], [2.583, 8.616, 20.571], [4.33, 3.41, 22.512], [0.834, 10.028, 21.055], [2.855, 9.709, 16.66], [9.302, 8.352, 12.621], [0.952, 4.312, 18.936], [9.099, 7.739, 18.656], [7.218, 7.236, 18.506], [7.835, 4.78, 21.045], [0.833, 6.214, 22.572], [7.863, 9.722, 18.987], [4.334, 0.971, 22.571], [6.081, 3.37, 20.557], [6.081, 8.618, 20.571], [8.339, 2.262, 18.099], [6.041, 0.755, 17.549], [0.834, 0.97, 22.573], [0.836, 3.409, 22.512], [10.399, 0.639, 16.194], [2.584, 7.361, 22.15], [6.961, 6.638, 13.174], [7.839, 6.214, 22.575], [9.583, 0.637, 20.764], [6.086, 0.642, 20.761], [1.051, 9.647, 18.783], [1.574, 7.545, 17.3], [5.883, 3.798, 17.195], [9.628, 5.987, 17.916], [9.585, 5.892, 20.757], [9.582, 8.614, 20.57], [4.334, 6.215, 22.57], [6.354, 2.549, 18.54], [7.832, 10.028, 21.057], [6.084, 2.118, 22.142], [9.407, 8.778, 17.073], [2.804, 3.659, 18.277], [2.337, 2.184, 16.94], [4.222, 2.178, 18.57], [2.584, 2.119, 22.14], [4.244, 9.956, 18.831], [2.582, 5.894, 20.756], [4.634, 7.433, 18.193], [6.893, 9.507, 13.549], [0.613, 2.277, 15.438], [7.834, 0.969, 22.576], [9.585, 7.36, 22.15], [0.834, 8.656, 22.526], [6.085, 7.363, 22.152], [6.018, 6.009, 16.078], [7.829, 8.654, 22.528], [4.672, 7.507, 14.624], [3.037, 8.925, 14.318], [1.506, 3.916, 14.045], [9.604, 2.384, 14.084], [8.22, 0.317, 16.904], [0.778, 9.134, 11.25], [0.626, 8.494, 14.675], [0.719, 5.824, 16.288], [2.756, 9.653, 12.155]]}, "structure_after_r2SCAN": {"cell_angstrom": [10.5, 10.5, 28.0], "elements": "O Si O O O O Si O O O Si O O O Si O O Si O Si O Si O O O Si O Si Si O Si Si O O O O Si O O O O O Si O O O O O Si Si Si Si O O O O O O O O Si O O Si Si Si O O Si O Si O O Hf O Hf Hf Hf Hf O Hf O Hf Hf O O Hf O Hf O Hf O Hf O O Hf O O O Hf O Hf O O O O O O O O O O Hf O O O O O O O O O O O Hf Hf Hf O Hf O O Hf O O O O Hf O Hf O Hf O O O Ca O O Ca Ca O Ca O", "tags": "01010000100110100100010101110100001000111101111011010101101111101001001111221122122112121211222211111221222112212122211112221221111212111222212111111111", "positions_angstrom": [[2.121, 7.28, 5.424], [6.392, 8.552, 10.138], [10.264, 1.556, 8.159], [2.36, 1.433, 14.372], [2.691, 8.242, 7.913], [8.355, 8.876, 6.978], [4.831, 10.38, 6.307], [0.05, 10.174, 6.198], [8.317, 2.493, 11.663], [6.27, 8.581, 8.546], [0.687, 0.964, 6.935], [0.142, 6.058, 13.404], [1.487, 2.686, 10.072], [10.127, 7.461, 5.795], [9.977, 7.48, 13.949], [0.096, 8.623, 8.21], [5.405, 4.219, 6.573], [5.382, 4.452, 10.008], [1.073, 3.748, 7.763], [0.381, 2.865, 8.918], [3.674, 9.359, 5.729], [8.216, 3.631, 10.521], [3.021, 3.514, 5.9], [7.124, 1.459, 13.81], [0.8, 4.905, 5.44], [2.933, 2.771, 13.714], [5.62, 5.121, 11.464], [5.943, 0.336, 13.723], [0.868, 6.426, 6.007], [3.874, 3.899, 10.14], [1.425, 3.586, 6.188], [3.498, 0.993, 8.53], [4.831, 1.484, 5.833], [4.603, 10.494, 7.9], [7.554, 9.47, 10.885], [6.742, 6.724, 6.816], [9.913, 8.779, 6.748], [4.023, 2.496, 8.132], [3.492, 0.655, 10.111], [1.838, 4.839, 11.634], [4.948, 0.252, 14.973], [6.732, 3.513, 9.784], [6.857, 8.356, 7.06], [2.638, 6.118, 13.963], [8.811, 7.157, 14.961], [9.52, 3.525, 9.556], [6.909, 7.094, 10.514], [1.055, 6.288, 7.626], [1.537, 5.263, 13.166], [6.982, 5.986, 11.679], [1.317, 7.613, 8.516], [8.168, 9.395, 12.376], [0.813, 2.128, 5.785], [3.047, 4.878, 16.614], [2.126, 0.716, 7.677], [5.098, 0.479, 12.34], [3.005, 2.537, 12.132], [6.137, 9.443, 6.064], [9.079, 0.216, 12.562], [1.375, 7.509, 10.089], [4.058, 10.191, 11.331], [8.257, 5.057, 11.285], [4.196, 3.607, 14.249], [5.452, 5.758, 7.187], [8.564, 1.71, 13.039], [3.242, 7.932, 6.395], [4.287, 6.706, 6.58], [4.956, 8.984, 10.715], [4.372, 2.923, 6.589], [5.309, 5.519, 8.793], [2.561, 3.534, 10.958], [6.729, 8.831, 16.359], [4.408, 4.676, 18.942], [6.017, 5.494, 18.005], [2.665, 3.176, 20.484], [4.415, 4.59, 20.97], [4.213, 5.416, 15.125], [9.568, 3.776, 18.269], [4.415, 9.838, 20.983], [6.169, 5.702, 20.69], [6.725, 7.444, 14.929], [9.664, 3.172, 20.488], [0.915, 4.588, 20.97], [2.947, 8.242, 18.409], [10.443, 3.562, 16.483], [2.664, 0.45, 20.687], [0.792, 9.27, 16.692], [4.414, 8.464, 22.455], [4.097, 0.704, 16.96], [7.911, 3.215, 22.443], [6.165, 8.862, 18.25], [7.661, 4.434, 18.894], [9.666, 1.922, 22.072], [2.664, 8.424, 20.5], [4.411, 3.218, 22.441], [0.916, 9.836, 20.983], [2.92, 9.557, 16.599], [9.344, 8.251, 12.587], [1.033, 4.145, 18.86], [9.176, 7.562, 18.589], [7.3, 7.063, 18.424], [7.917, 4.588, 20.973], [0.914, 6.022, 22.501], [7.944, 9.545, 18.918], [4.415, 0.779, 22.5], [6.162, 3.178, 20.486], [6.162, 8.426, 20.5], [8.411, 2.1, 18.017], [6.116, 0.6, 17.492], [0.916, 0.778, 22.502], [0.918, 3.217, 22.441], [10.461, 0.488, 16.115], [2.665, 7.169, 22.079], [7.008, 6.602, 13.118], [7.92, 6.022, 22.504], [9.665, 0.445, 20.692], [6.167, 0.45, 20.69], [1.129, 9.48, 18.722], [1.642, 7.389, 17.221], [5.948, 3.631, 17.107], [9.691, 5.812, 17.844], [9.666, 5.7, 20.686], [9.663, 8.422, 20.499], [4.415, 6.023, 22.499], [6.426, 2.398, 18.47], [7.914, 9.836, 20.985], [6.165, 1.926, 22.071], [9.497, 8.621, 17.03], [2.882, 3.494, 18.204], [2.413, 2.024, 16.863], [4.301, 2.022, 18.511], [2.666, 1.927, 22.069], [4.315, 9.784, 18.759], [2.664, 5.702, 20.685], [4.712, 7.267, 18.112], [6.939, 9.417, 13.515], [0.678, 2.122, 15.368], [7.915, 0.777, 22.505], [9.666, 7.168, 22.079], [0.915, 8.464, 22.455], [6.167, 7.171, 22.081], [6.087, 5.858, 16.004], [7.91, 8.462, 22.457], [4.735, 7.386, 14.586], [3.118, 8.821, 14.276], [1.568, 3.802, 13.992], [9.676, 2.273, 14.014], [8.286, 0.158, 16.831], [0.819, 9.12, 11.298], [0.682, 8.384, 14.602], [0.784, 5.664, 16.223], [2.814, 9.598, 12.146]]}, "run_times": ["melt and quench of 2 cells with the learned potential PET-MAD, 64 runs (152 atoms): 1,801 to 5,402 s each on 4 vCPUs (AMD EPYC, Intel Xeon).", "r²SCAN relaxation, 128 runs (152 atoms): 85 to 883 s each on 16 vCPUs (AMD EPYC, Intel Xeon).", "HSE06 single point, 4 runs (152 atoms): 352 to 643 s each on 16 vCPUs (AMD EPYC, Intel Xeon)."]}